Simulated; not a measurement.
{"formula": "WNiRh6", "space_group": "C2/m", "property": "band gap", "method": {"name": "HSE06, without phonons or spin–orbit coupling", "program": "dft", "known_error": "In our tests HSE06 closed several narrow gaps, of up to 0.3 eV, and an optical one of 0.75 eV. A zero can also be false where the real crystal has a lower symmetry."}, "caution": "The crystal's structure or ground state is in some doubt; see the notes after the results.", "values": {"band_gap_eV": 0.0}, "structure": {"cell": {"a": 8.459, "b": 3.797, "c": 7.589, "beta": 116.69}, "sites": [["W", "2a", 0, 0, 0], ["Ni", "2c", 0, 0, 0.5], ["Rh", "4i", 0.2502, 0, 0.8743], ["Rh", "4i", 0.2509, 0, 0.3761], ["Rh", "4i", 0.4987, 0, 0.7509]], "relaxed_in": "r²SCAN", "starting_structure": "a calculated one from the Alexandria database"}, "ground_state": {"method": "r²SCAN", "program": "dft", "energy_above_hull_meV_per_atom": 62, "band_gap_eV": 0.0, "band_gap_with_spin_orbit_eV": 0.0, "magnetic_order": "ferromagnetic"}, "notes_on_the_results": {"notes": ["Neither spin has a gap at the Fermi level in HSE06.", "HSE06's result is from a start with a U on the d or f orbitals (but none in the result), which ends 8 meV per atom below the usual start, with no atom moved.", "The remaining notes are on the crystal's structure and ground state.", "DFT often gives a metal weak moments that the real one lacks, so this one's may not be real."]}, "run_times": {"this_property": ["HSE06 single point with band energies, 2 runs (8 atoms, 189 k-points, bands at 17 k-points, spin-polarised): 1.8 to 3.4 min each on 16 vCPUs (AMD EPYC).", "HSE06 single point (8 atoms, 189 k-points, spin-polarised): 89 s on 16 vCPUs (AMD EPYC).", "Together these used 1.8 vCPU-hours."]}}